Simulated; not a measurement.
{"material": "amorphous SiO₂/largely crystalline HfO₂ with an oxide layer of 75% Lu and 25% V", "family": "dipole layers between amorphous silica and largely crystalline hafnia", "design": {"dopant": "Lu", "codopant": "V", "share": 25}, "added_cations_1e14_per_cm2": {"Lu": 5.44, "V": 1.81}, "method": "Learned potentials made this structure. NEP89 quenched the two films, and PET-MAD relaxed them, and then, with every mass set to 25 u, melted the middle of the stack at 5000 K, held it at 3200 K for 4.5 ps, cooled it to 1400 K in 9 ps and then to 100 K, and relaxed it. r²SCAN at 500 eV (PAW, Γ point, dipole correction) then relaxed it for up to 12 steps, towards 0.12 eV/Å. Atoms tagged 0 stayed where the potentials put them, and those tagged 2 moved as one body. The undoped stacks' and crystalline oxides' values were calculated beforehand in the DFT code, with the same PAW files. A threshold shift is the vacuum step of a blank, which is the same stack with a layer of HfO₂, less this stack's.", "check_against_measurements": "This method missed its check: for six elements, differences between mean shifts were 0.32 V off, where 0.25 was allowed and predicting no change gives 0.44. That supports a large change's direction, and not its size. The other quantities are unchecked. No measured shift was compared for Lu. No measured shift was compared for V.", "limits": "There is no silicon channel, gate metal or fixed charge, and the layer was put at the interface by hand. The potentials have no explicit long-range electrostatics. PET-MAD's energies favour large dipoles more than r²SCAN's do, so it probably exaggerates differences between layers. The slab's free faces can set its gap. The melt's height is fixed by an assumed volume for each oxide, which the added thickness mostly repeats.", "note": "This is one small glass. Its step scatters from glass to glass by 0.6 to 1.2 V, depending on the layer, so only the mean of many is a prediction. A state's shares are as the DFT code divides it among the atoms, and another division would give other shares.", "zero_of_the_shifts": "The blank only adds HfO₂ to HfO₂, which should shift nothing, yet its vacuum step lies 0.26 ± 0.05 V from that of the stack with no layer, for an unknown cause. So the zero of these shifts is unsure by about that much, and those from the blank were mostly more negative than the measured ones. This layer's mean shift is negative from the blank and positive from the stack with no layer, so the calculation doesn't show which way it moves a threshold.", "threshold_shift_of_all_cells_V": {"mean": -0.107, "standard_error": 0.081, "cells": 127, "mean_from_the_stack_with_no_layer": 0.166}, "r2SCAN": {"vacuum_step_hafnia_less_silica_eV": -2.941, "slab_gap_eV": 0.85, "highest_filled_state_shares": {"Si": 0.04, "O": 0.91, "Hf": 0.0, "Lu": 0.04, "V": 0.0}, "lowest_empty_state_shares": {"Si": 0.0, "O": 0.27, "Hf": 0.04, "Lu": 0.01, "V": 0.69}, "threshold_shift_V": 1.109, "largest_force_left_eV_per_angstrom": 0.1, "dopants": {"Lu": {"effective_coordination_number": 4.77, "oxygen_bond_angstrom": 2.187, "share_of_its_oxygens_on_Si": 0.65, "share_of_its_oxygens_on_Hf": 0.35}, "V": {"effective_coordination_number": 4.07, "oxygen_bond_angstrom": 1.737, "share_of_its_oxygens_on_Si": 0.11, "share_of_its_oxygens_on_Hf": 0.78}}, "Si_O_Si_bridges": 39, "oxygens_on_one_Si": 18, "O_O_bonds": 0}, "structure_from_the_learned_potentials": {"cell_angstrom": [10.5, 10.5, 30.0], "elements": "Si O O O O Si O Si O O O O O O O O Si O O O O Si Si O Si Si Si Si O O O O O O O O O Si O O O Si Si O O O Si O Si Si Si Si O O Si O O O O O O O Si Si O O Si Si O Si O O Hf O O O Hf O O Hf O Hf Hf Hf O O O Hf Hf Hf O O O O O O O O O O O Hf O Hf Hf O O O Hf Hf O Hf O Hf O O O O O Hf Hf O O O O O Hf O O O O Hf Hf O Hf O O O O O O O Hf Hf O O O Lu O V V O Lu O O Lu O O Lu O Lu O Lu O O O", "tags": "1111100110011010000000000111011101111111110010011001101101101011000000012121111111212112121212121221222211211111112122222122211122122111222212221111111111111111111111", "positions_angstrom": [[1.412, 9.609, 11.765], [6.305, 4.058, 11.904], [7.794, 10.098, 13.395], [1.49, 8.097, 11.333], [4.002, 0.136, 10.583], [8.188, 0.898, 7.138], [1.486, 5.811, 5.489], [3.726, 0.753, 12.054], [0.442, 6.079, 12.469], [5.612, 6.841, 7.486], [10.018, 4.666, 8.748], [8.4, 3.344, 10.643], [2.35, 4.162, 13.418], [2.063, 1.444, 8.109], [8.748, 9.211, 10.762], [3.98, 1.221, 6.16], [5.26, 0.381, 6.731], [0.76, 6.857, 7.804], [5.217, 0.581, 8.332], [10.128, 4.132, 6.242], [8.543, 2.496, 7.465], [6.962, 6.324, 8.284], [1.515, 7.2, 6.398], [6.756, 0.891, 6.326], [4.861, 9.972, 9.44], [1.732, 6.485, 11.523], [9.666, 2.29, 10.918], [8.82, 0.967, 17.114], [9.312, 0.175, 6.164], [4.981, 8.769, 16.002], [8.43, 5.822, 11.565], [3.234, 6.225, 11.93], [3.102, 7.544, 6.612], [0.108, 9.958, 12.751], [5.099, 0.956, 12.815], [2.633, 10.162, 12.722], [6.262, 9.443, 10.076], [1.715, 2.841, 12.741], [1.39, 10.457, 10.403], [10.353, 1.751, 9.526], [6.726, 5.434, 9.645], [7.527, 6.011, 15.003], [1.259, 4.335, 6.203], [4.125, 8.691, 8.747], [1.491, 5.758, 10.08], [7.865, 5.227, 7.419], [2.407, 1.551, 6.479], [9.113, 7.991, 12.936], [9.376, 6.41, 12.749], [0.943, 5.465, 8.626], [9.067, 4.085, 7.497], [7.756, 9.167, 9.488], [7.207, 4.848, 16.072], [0.387, 9.993, 8.028], [8.949, 9.556, 12.373], [7.88, 10.084, 17.057], [1.448, 0.438, 5.783], [8.864, 1.116, 11.699], [2.572, 9.379, 15.825], [7.754, 7.709, 8.717], [0.347, 2.95, 11.85], [8.077, 10.421, 8.483], [7.43, 4.705, 10.951], [3.527, 7.984, 15.822], [0.643, 8.482, 5.846], [5.111, 9.277, 6.407], [0.287, 9.986, 6.405], [4.492, 8.036, 7.29], [2.027, 2.975, 5.745], [0.948, 0.635, 9.029], [1.867, 4.512, 7.706], [2.859, 2.11, 11.837], [8.468, 9.72, 22.972], [6.062, 6.239, 20.678], [4.587, 9.713, 24.459], [6.069, 2.88, 20.704], [10.377, 0.931, 20.385], [8.802, 4.534, 18.959], [9.995, 1.015, 16.076], [1.962, 5.934, 18.193], [6.279, 6.469, 14.13], [4.873, 7.972, 20.359], [0.633, 0.959, 24.069], [6.361, 3.013, 15.684], [7.353, 0.971, 22.689], [8.782, 6.317, 20.822], [6.717, 0.996, 19.173], [5.885, 0.966, 24.083], [7.423, 6.167, 19.234], [3.225, 6.204, 22.978], [5.959, 9.684, 20.622], [1.778, 9.706, 24.497], [6.249, 4.52, 18.838], [4.587, 6.208, 24.46], [3.559, 6.361, 20.772], [1.78, 6.204, 24.497], [0.789, 2.801, 19.941], [7.032, 6.22, 24.511], [1.782, 2.705, 24.496], [1.605, 4.16, 17.312], [4.637, 4.464, 22.495], [0.635, 7.957, 24.074], [4.633, 0.961, 22.497], [0.634, 4.457, 24.073], [2.486, 2.627, 18.636], [3.378, 9.632, 20.905], [4.59, 2.716, 24.452], [1.622, 0.583, 19.031], [7.489, 2.895, 19.196], [10.262, 7.891, 20.382], [9.02, 7.935, 18.674], [5.075, 1.142, 20.454], [4.569, 3.817, 15.164], [10.116, 4.396, 20.423], [9.88, 0.971, 22.485], [3.501, 2.706, 20.821], [9.885, 7.965, 22.49], [4.638, 7.956, 22.5], [9.838, 9.72, 24.443], [5.884, 4.466, 24.085], [8.47, 6.22, 22.978], [3.739, 9.127, 18.651], [7.355, 7.968, 22.692], [7.033, 2.718, 24.505], [7.03, 9.718, 24.502], [8.783, 9.619, 20.751], [4.731, 4.546, 20.389], [6.415, 7.922, 18.836], [2.106, 0.956, 22.681], [9.839, 6.214, 24.451], [8.839, 2.615, 20.793], [8.468, 2.721, 22.974], [3.223, 9.707, 22.98], [9.295, 0.794, 18.718], [7.504, 9.653, 19.18], [0.741, 5.975, 19.966], [9.882, 4.468, 22.489], [2.111, 7.955, 22.688], [7.355, 4.473, 22.694], [2.107, 4.456, 22.683], [3.365, 4.498, 18.916], [9.841, 2.716, 24.445], [5.886, 7.964, 24.087], [3.223, 2.708, 22.975], [8.055, 7.346, 15.99], [10.336, 8.866, 16.079], [7.864, 2.32, 17.206], [6.933, 1.954, 12.35], [5.728, 0.977, 15.88], [9.566, 7.68, 16.866], [2.272, 9.537, 19.468], [8.895, 5.713, 14.151], [4.398, 5.521, 13.488], [3.414, 6.99, 14.604], [0.782, 9.637, 20.83], [0.955, 0.04, 14.907], [4.169, 1.438, 18.707], [7.384, 2.626, 14.186], [2.488, 3.456, 15.438], [0.153, 6.437, 17.081], [4.065, 0.189, 16.884], [2.603, 1.768, 16.747], [6.735, 9.67, 15.206], [1.492, 1.947, 14.122], [3.161, 7.033, 17.151], [1.347, 8.136, 18.975]]}, "structure_after_r2SCAN": {"cell_angstrom": [10.5, 10.5, 30.0], "elements": "Si O O O O Si O Si O O O O O O O O Si O O O O Si Si O Si Si Si Si O O O O O O O O O Si O O O Si Si O O O Si O Si Si Si Si O O Si O O O O O O O Si Si O O Si Si O Si O O Hf O O O Hf O O Hf O Hf Hf Hf O O O Hf Hf Hf O O O O O O O O O O O Hf O Hf Hf O O O Hf Hf O Hf O Hf O O O O O Hf Hf O O O O O Hf O O O O Hf Hf O Hf O O O O O O O Hf Hf O O O Lu O V V O Lu O O Lu O O Lu O Lu O Lu O O O", "tags": "1111100110011010000000000111011101111111110010011001101101101011000000012121111111212112121212121221222211211111112122222122211122122111222212221111111111111111111111", "positions_angstrom": [[1.388, 9.582, 11.732], [6.274, 4.087, 11.878], [7.768, 10.026, 13.236], [1.51, 8.082, 11.295], [3.955, 0.072, 10.573], [8.188, 0.898, 7.138], [1.486, 5.811, 5.489], [3.677, 0.754, 12.002], [0.511, 6.07, 12.462], [5.612, 6.841, 7.486], [10.018, 4.666, 8.748], [8.318, 3.327, 10.528], [2.389, 4.164, 13.206], [2.063, 1.444, 8.109], [8.782, 9.153, 10.723], [3.98, 1.221, 6.16], [5.26, 0.381, 6.731], [0.76, 6.857, 7.804], [5.217, 0.581, 8.332], [10.128, 4.132, 6.242], [8.543, 2.496, 7.465], [6.962, 6.324, 8.284], [1.515, 7.2, 6.398], [6.756, 0.891, 6.326], [4.861, 9.972, 9.44], [1.787, 6.476, 11.487], [9.633, 2.319, 10.814], [8.84, 0.902, 16.904], [9.312, 0.175, 6.164], [5.0, 8.695, 15.842], [8.501, 5.734, 11.51], [3.317, 6.273, 11.814], [3.102, 7.544, 6.612], [0.066, 9.873, 12.71], [5.044, 0.985, 12.768], [2.576, 10.183, 12.714], [6.274, 9.471, 10.089], [1.683, 2.866, 12.555], [1.354, 10.474, 10.415], [10.336, 1.757, 9.452], [6.692, 5.459, 9.647], [7.575, 5.893, 14.905], [1.259, 4.335, 6.203], [4.125, 8.691, 8.747], [1.498, 5.725, 10.079], [7.865, 5.227, 7.419], [2.407, 1.551, 6.479], [9.085, 7.867, 12.926], [9.43, 6.301, 12.707], [0.943, 5.465, 8.626], [9.067, 4.085, 7.497], [7.754, 9.165, 9.469], [7.202, 4.746, 15.971], [0.387, 9.993, 8.028], [8.951, 9.394, 12.331], [7.91, 10.021, 16.852], [1.448, 0.438, 5.783], [8.869, 1.161, 11.617], [2.595, 9.262, 15.652], [7.754, 7.709, 8.717], [0.312, 3.043, 11.7], [8.077, 10.421, 8.483], [7.416, 4.698, 10.905], [3.566, 7.881, 15.664], [0.643, 8.482, 5.846], [5.111, 9.277, 6.407], [0.287, 9.986, 6.405], [4.492, 8.036, 7.29], [2.027, 2.975, 5.745], [0.948, 0.635, 9.029], [1.867, 4.512, 7.706], [2.812, 2.086, 11.679], [8.531, 9.687, 22.733], [6.105, 6.199, 20.421], [4.65, 9.68, 24.219], [6.111, 2.821, 20.481], [10.422, 0.89, 20.15], [8.841, 4.49, 18.721], [10.011, 0.968, 15.874], [2.044, 5.887, 18.051], [6.366, 6.399, 14.01], [4.914, 7.939, 20.096], [0.696, 0.926, 23.83], [6.359, 2.919, 15.506], [7.416, 0.938, 22.45], [8.819, 6.273, 20.583], [6.761, 0.944, 18.973], [5.947, 0.933, 23.843], [7.452, 6.118, 18.968], [3.288, 6.171, 22.739], [6.017, 9.622, 20.401], [1.841, 9.673, 24.257], [6.288, 4.46, 18.617], [4.65, 6.175, 24.221], [3.596, 6.332, 20.523], [1.842, 6.171, 24.258], [0.828, 2.76, 19.71], [7.095, 6.187, 24.271], [1.845, 2.672, 24.257], [1.643, 4.118, 17.148], [4.7, 4.431, 22.256], [0.698, 7.924, 23.834], [4.696, 0.928, 22.258], [0.697, 4.424, 23.833], [2.502, 2.587, 18.38], [3.449, 9.635, 20.681], [4.653, 2.683, 24.212], [1.637, 0.54, 18.777], [7.531, 2.846, 18.971], [10.316, 7.85, 20.154], [9.092, 7.912, 18.463], [5.102, 1.076, 20.204], [4.595, 3.727, 14.952], [10.149, 4.361, 20.176], [9.943, 0.938, 22.246], [3.551, 2.66, 20.607], [9.947, 7.932, 22.25], [4.7, 7.923, 22.261], [9.9, 9.687, 24.204], [5.947, 4.433, 23.845], [8.533, 6.187, 22.739], [3.774, 9.103, 18.456], [7.418, 7.935, 22.453], [7.096, 2.685, 24.265], [7.093, 9.685, 24.262], [8.853, 9.595, 20.534], [4.803, 4.484, 20.15], [6.456, 7.883, 18.596], [2.169, 0.924, 22.442], [9.901, 6.182, 24.212], [8.888, 2.579, 20.564], [8.531, 2.688, 22.734], [3.286, 9.674, 22.74], [9.329, 0.723, 18.502], [7.554, 9.606, 18.962], [0.797, 5.936, 19.795], [9.945, 4.435, 22.25], [2.174, 7.922, 22.449], [7.418, 4.44, 22.455], [2.17, 4.423, 22.444], [3.442, 4.427, 18.693], [9.904, 2.683, 24.206], [5.949, 7.931, 23.848], [3.286, 2.675, 22.735], [8.106, 7.203, 15.911], [10.35, 8.814, 15.841], [7.889, 2.247, 17.008], [6.923, 1.911, 12.196], [5.759, 0.898, 15.728], [9.647, 7.611, 16.669], [2.291, 9.513, 19.264], [8.961, 5.569, 14.093], [4.52, 5.416, 13.264], [3.482, 6.826, 14.5], [0.861, 9.604, 20.612], [1.027, 0.031, 14.746], [4.201, 1.415, 18.466], [7.417, 2.562, 14.034], [2.499, 3.449, 15.219], [0.265, 6.397, 16.916], [4.063, 0.133, 16.671], [2.585, 1.704, 16.497], [6.725, 9.59, 15.027], [1.44, 1.98, 13.932], [3.252, 6.979, 17.035], [1.402, 8.092, 18.77]]}, "run_times": ["melt and quench of 2 cells with the learned potential PET-MAD, 64 runs (166 atoms): 2,154 to 5,784 s each on 4 vCPUs (AMD EPYC, Intel Xeon).", "r²SCAN relaxation, 128 runs (166 atoms): 105 to 1,331 s each on 16 vCPUs (AMD EPYC, Intel Xeon).", "HSE06 single point, 4 runs (166 atoms): 448 to 877 s each on 16 vCPUs (AMD EPYC, Intel Xeon)."]}